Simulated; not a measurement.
{"formula": "CaMgP2O7", "space_group": "P-1", "property": "point defect", "of": {"defect": "interstitial O"}, "method": {"name": "HSE06 supercell at one k-point, with the atoms held where r²SCAN left them after a search in PBEsol, and corrected for its size", "program": "VASP 6.6.1, with our DFT code for the band gap and the permittivities, and pydefect 0.10.1 for the correction"}, "notes": ["Charges from +2 to −2 were calculated, in a supercell of 88 atoms whose images lie 9.5 Å apart. There, at one mean-value k-point, away from Γ, VASP relaxed 16 defect structures with PBEsol, and then, with r²SCAN, the best at each charge that the defect held. A relaxation stops, often at its first step in the second functional, once it is predicted to gain under 4 meV more in the first or 8 meV in the second, and that gain is counted. One that runs out of steps may have up to 50 meV left. The size correction (after Kumagai and Oba) uses a static permittivity of 6.8 to 10.7 by axis.", "Each charge's spin was chosen at a k-point that splits degenerate levels, and in PBEsol unless another came close there, so a higher one may be the true one. Only its likeliest places were calculated, so a lower one may have been missed. Only the nearest neighbours are listed, so longer bonds may be left out.", "The remaining notes are on the crystal's structure and ground state.", "The gap in r²SCAN is typically 20 to 30% too narrow, by our tests."], "caution": "Some of these results are doubtful; see the notes after them.", "values": {"host_band_gap_eV": 7.22, "stable_charges": [2, 0, -1, -2], "transition_levels": [{"charges": "+2/0", "above_valence_band_eV": 0.78, "below_conduction_band_eV": 6.44}, {"charges": "0/-1", "above_valence_band_eV": 2.89, "below_conduction_band_eV": 4.33}, {"charges": "-1/-2", "above_valence_band_eV": 2.96, "below_conduction_band_eV": 4.26}]}, "structure": {"cell": {"a": 6.437, "b": 6.531, "c": 6.622, "alpha": 66.14, "beta": 87.03, "gamma": 82.52}, "sites": [["Ca", "2i", 0.14, 0.2313, 0.3203], ["Mg", "2i", 0.3512, 0.4017, 0.7251], ["P", "2i", 0.142, 0.7307, 0.2493], ["P", "2i", 0.3709, 0.8615, 0.8276], ["O", "2i", 0.029, 0.3949, 0.7828], ["O", "2i", 0.066, 0.8838, 0.3631], ["O", "2i", 0.2195, 0.8947, 0.0169], ["O", "2i", 0.2716, 0.7066, 0.7534], ["O", "2i", 0.3283, 0.5542, 0.3646], ["O", "2i", 0.3743, 0.1023, 0.6575], ["O", "2i", 0.4158, 0.244, 0.063]], "relaxed_in": "r²SCAN", "starting_structure": "a guess, made by putting other elements into another crystal's structure, and relaxing or resizing it with learned potentials"}, "ground_state": {"method": "r²SCAN", "program": "our DFT code", "energy_above_hull_meV_per_atom": 0, "magnetic_order": "none"}, "notes_on_the_results": {"notes": ["VASP then ran HSE06 on five of the defect's structures and on the perfect cell, with the atoms held. Those are the states that were stable in r²SCAN or might become so, and the hybrid hasn't tested any other charge. The valence-band top is the perfect cell's highest level, moved by r²SCAN's step from its k-point to the true top, and the gap of 7.2 eV is HSE06's by our DFT code.", "As the Fermi level rises through the gap, the defect's charge goes from +2 to 0, then −1, then −2. (+2/0) lies 0.78 eV above the valence-band top and 6.44 eV below the conduction-band bottom. It takes more than one electron at once (negative U), and there the charge +1 lies 0.11 eV higher. (0/−1) lies 2.89 eV above the valence-band top and 4.33 eV below the conduction-band bottom. (−1/−2) lies 2.96 eV above the valence-band top and 4.26 eV below the conduction-band bottom.", "Counting from the valence-band top, the study from r²SCAN's energies, in the same gap, has (+2/+1) at 0.69 eV; (+1/0) at 0.92 eV; (0/−1) at 2.71 eV; (−1/−2) at 3.05 eV.", "At a charge of −2, it has 1 P at 1.67 Å, 1 Mg at 2.13 Å and 2 Ca at 2.30 to 2.39 Å, and one O atom has moved 0.8 Å away from it. At a charge of −1, with one unpaired electron and 92% of the atoms' spin on two O, it has 1 P at 1.70 Å, 1 O at 1.99 Å, 1 Mg at 2.05 Å and 1 Ca at 2.39 Å, and one O atom has moved 1.0 Å away from it. At a charge of 0, it has 1 O at 1.50 Å. At a charge of +2, it has 2 O at 1.42 to 1.57 Å, and one O atom has moved 0.9 Å towards it.", "At a charge of +1, HSE06 leaves a force of 1.7 eV/Å, net of any in the perfect cell, on an atom of a localised state that misses being stable by 0.11 eV, so that state might gain up to some tenths of an eV by relaxing.", "The charge −1 is stable by only 0.03 eV, which is within this method's error, so it may not be stable at all. In the study in r²SCAN, the last hole at a charge of +2 is bound hardly more deeply, if at all, than one that traps itself in the perfect crystal, which gains 1.15 eV with its self-interaction avoided. So it may belong or pass to the host, and that charge may not be stable. HSE06 often makes so wide a gap too narrow, by a few tenths of an eV or, in the widest, by over 2 eV, so levels may lie further from one edge or both than is given, and one just inside the true gap may be missed."], "on_the_method": {"known_error": "This sort of defect wasn't checked systematically, but donors' levels deeper than 0.1 eV were 0.3 eV from measured ones on average, and anion vacancies' 0.5 eV."}}, "run_times": {"this_property": ["Our DFT code, r²SCAN single point (22 atoms, 48 k-points): 14 s on 4 vCPUs (AMD EPYC).", "Our DFT code, HSE06 single point with band energies (22 atoms, 3×3×3 k-mesh, bands at 1 k-point): 82 s on 16 vCPUs (AMD EPYC).", "Our DFT code, r²SCAN single point with band energies (22 atoms, 80 k-points, bands at 4 k-points): 12 s on 16 vCPUs (AMD EPYC).", "Our DFT code, r²SCAN DFPT Γ-point phonons, permittivity and Born charges with their ground state (22 atoms, 48 k-points, further k-points of its own for the field's response): 58 s on 16 vCPUs (AMD EPYC).", "pydefect, finite-size charge corrections, 19 runs: 2 to 3 s each on 4 vCPUs, summing to 48 s.", "Its runs, timed or not, include those on the perfect crystal, and the semilocal search for the defect's structures."]}}